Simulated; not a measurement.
{"formula": "AgZnGa6", "space_group": "C2/m", "property": "electric field gradients and quadrupole couplings", "method": {"name": "r²SCAN", "program": "dft", "known_error": "In our tests on 74 crystals, 83 quadrupole couplings of various elements lay typically 10% from the measured ones, and within 25% four times in five, though small ones can be far off."}, "notes": ["The gradients are for atoms at rest. Vzz is the tensor's principal value of largest size. A coupling is the size of eQVzz/h, for the isotope's tabulated quadrupole moment Q (Stone, IAEA, INDC(NDS)-0833, 2021). A site's number counts its element's sites in the structure's order."], "caution": "Some of these results are doubtful; see the notes after them.", "structure": {"cell": {"a": 11.098, "b": 4.42, "c": 6.886, "beta": 120.32}, "sites": [["Ag", "2a", 0, 0, 0], ["Zn", "2d", 0, 0.5, 0.5], ["Ga", "4i", 0.1158, 0, 0.4737], ["Ga", "4i", 0.28, 0, 0.1197], ["Ga", "4i", 0.377, 0, 0.7697]], "relaxed_in": "r²SCAN", "starting_structure": "a calculated one from the Alexandria database"}, "values": {"sites": {"Ag": {"Vzz_1e21_V_per_m2": 6.51, "asymmetry": 0.12}, "Zn": {"Vzz_1e21_V_per_m2": -3.05, "asymmetry": 0.76, "isotope": "67Zn", "quadrupole_coupling_size_MHz": 8.99, "highest_NQR_line_MHz": 2.48}, "Ga1": {"Vzz_1e21_V_per_m2": 3.2, "asymmetry": 0.59, "Vzz_axis": "along c", "isotope": "69Ga", "quadrupole_coupling_size_MHz": 13.2, "highest_NQR_line_MHz": 6.99}, "Ga2": {"Vzz_1e21_V_per_m2": 6.84, "asymmetry": 0.56, "Vzz_axis": "at 88° to its shortest bond (to Zn)", "isotope": "69Ga", "quadrupole_coupling_size_MHz": 28.3, "highest_NQR_line_MHz": 14.8}, "Ga3": {"Vzz_1e21_V_per_m2": 4.59, "asymmetry": 0.29, "Vzz_axis": "towards a neighbouring Zn", "isotope": "69Ga", "quadrupole_coupling_size_MHz": 19.0, "highest_NQR_line_MHz": 9.63}}}, "ground_state": {"method": "r²SCAN", "program": "dft", "energy_above_hull_meV_per_atom": 103, "magnetic_order": "none"}, "notes_on_the_results": {"notes": ["By Löwdin's projections, Ga1's p orbital along the axis of Vzz holds 0.65 electrons, and the two across it 0.73 each on average; Ga2's p orbital along the axis of Vzz holds 0.52 electrons, and the two across it 0.69 each on average; Ga3's p orbital along the axis of Vzz holds 0.67 electrons, and the two across it 0.74 each on average. These counts move charge from anions to cations, so they compare only between sites with like neighbours, and to about 0.03 electron. In our tests an imbalance of under 0.2 electron followed the gradient poorly.", "At Ag and Zn, a coarser mesh of k-points may change the gradient by up to a quarter, or by 0.04 × 10²¹ V/m² where it is small."]}, "run_times": {"this_property": ["r²SCAN single point with electric field gradients, 2 runs (8 atoms): 25 s (1,350 k-points) and 33 s (2,800 k-points) on 16 vCPUs (AMD EPYC).", "r²SCAN single point (8 atoms, 672 k-points): 20 s on 16 vCPUs (AMD EPYC).", "Together these used 21 vCPU-minutes."]}}